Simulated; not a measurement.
{"material": "KNbO₃/AgTaO₃ on KNbO₃(001)", "family": "junctions of perovskite oxides", "design": {"substrate": "KNbO3", "face": "001", "first": "KNbO3", "second": "AgTaO3"}, "junction": "KNbO₃/AgTaO₃ on KNbO₃(001)", "structure": "perovskite", "substrate": "KNbO₃", "face": "(001)", "method": {"program": "dft", "version": "0.2.0 for most permittivities and relaxations of superlattices", "settings": "PAW at 520 eV. Each layer is relaxed in r²SCAN as a strained bulk crystal. Its band edges are those of a dielectric-dependent hybrid, which is PBE0 with its share of exact exchange set once to the inverse of the layer's electronic permittivity in r²SCAN. r²SCAN adds the shifts from a finer k-mesh and from spin–orbit coupling. The potentials at the atoms of an r²SCAN superlattice line up the two layers, whose middles are held while the interfaces relax, and the barriers are the mean of its two interfaces'."}, "check_against_measurements": {"summary": "The barrier for holes was compared with five measured junctions (Schafranek et al., 2011; Treske et al., 2015; Baniecki et al., 2017; Kim et al., 2019; Hoffmann et al., 2026), which are too few for a verdict. Two of the five are photoemission values that their authors think 0.3 and 0.4 eV too small, and two more junctions were left out since laboratories disagree. Its mean error was 0.58 eV in a value, more than the measured values' mean size of 0.34 eV, and 0.43 eV in a change between two junctions, which beats predicting no change (0.73 eV) only through one of the five. Two barriers calculated as 1.1 eV were measured as 0.16 and 0.30 eV, and one calculated as −0.54 eV as 0.15 eV. HSE06, which hadn't been chosen beforehand, did better on the same five, with 0.37 eV in a value and 0.16 eV in a change. The barrier for electrons did worse than predicting no change, with a mean error of 1.2 eV on six junctions, whose values were derived from valence offsets and gaps, or from tunnelling fits that their authors call underestimates (Kim et al., 2017 and 2019; Cho et al., 2021). Alloys and the gaps are unchecked.", "properties": {"barrier for holes": {"bar": "missed, with too few cases, an error in a change of 0.43 eV, against a bar of 0.35 and 0.73 for predicting no change, and an error in a value of 0.58 eV, against a bar of 0.17", "least_change_taken_as_resolved": "0.75 eV"}}, "failed": {"barrier for electrons": "an error in a change of 0.83 eV, against a bar of 0.13 and 0.27 for predicting no change"}}, "warnings": "An alloy is one small ordered cell, the interfaces are undoped, and the atoms don't vibrate. Whether a layer could be grown, or would relax its strain, separate or take another structure, is untested. Each bulk layer keeps a centre of inversion, so a ferroelectric is calculated unpolarised. The superlattice's free planes can polarise. In five junctions with a titanate, barring their moves in the plane changed the r²SCAN line-up by up to 0.05 eV. Relaxed in the DFT code's r²SCAN, eleven alloys' lattice constants lay from 0.1% below to 0.8% above the interpolated ones, so an alloy's strains can be out by that much. Two B cations in equal amounts are in rock-salt order, whose gap may be far from a random alloy's. The layers share an AO plane at one interface and a BO₂ plane at the other, and the barriers are the mean of the two. Those planes leave no charge even where the cations' valences differ, so any electron gas is left out.", "definitions": "The barrier for electrons is the second layer's conduction edge less the first's, and that for holes is the first's valence edge less the second's. Of the four methods, the last is the result, and the only one that the check against measurements speaks of. The substrate only sets the lattice in the plane. Strain is positive under tension, against a lattice that in an alloy is interpolated linearly between calculated ones.", "barriers_from_the_first_layer_into_the_second_eV": {"r²SCAN": {"electrons": 0.719, "holes": -0.428}, "HSE06": {"electrons": 0.828, "holes": -0.366}, "dielectric-dependent hybrid": {"electrons": 0.796, "holes": -0.402}, "that hybrid with spin–orbit coupling": {"electrons": 0.818, "holes": -0.483}}, "calculated_alignment": "staggered (type II)", "layers": [{"material": "KNbO₃", "is_an_ordered_model_of_an_alloy": false, "strains_along_the_cell_vectors_in_the_plane_percent": [0.0, 0.0], "principal_strains_in_the_plane_percent": [0.0, 0.0], "strain_along_the_growth_percent": 0.0, "mean_bonds_A": {"Nb–O": 1.998}, "mean_B_O_B_angles_degrees": {"in the plane": 180.0, "across the plane": 180.0}, "electronic_permittivity_r2scan": 5.73, "share_of_exact_exchange": 0.174, "orbitals_of_the_edges_r2scan": {"valence": {"O 2p": 1.0}, "conduction": {"Nb 4d": 1.0}}, "gap_eV": {"r²SCAN": 1.947, "HSE06": 2.828, "dielectric-dependent hybrid": 2.934, "that hybrid with spin–orbit coupling": 2.889}, "structure_before_relaxing_A": {"symbols": ["O", "O", "O", "O", "O", "O", "O", "O", "O", "O", "O", "O", "Nb", "Nb", "Nb", "Nb", "K", "K", "K", "K"], "cell": [[5.652, 0.0, 0.0], [0.0, 5.652, 0.0], [0.0, 0.0, 7.992]], "positions": [[1.2717, 1.5543, -0.199828], [4.0977, 1.2717, 0.199828], [1.5543, 4.3803, -0.199828], [4.3803, 4.0977, 0.199828], [0.28256, 0.0, 1.998], [2.54344, 2.826, 1.998], [1.2717, 1.5543, 4.195828], [4.0977, 1.2717, 3.796172], [1.5543, 4.3803, 4.195828], [4.3803, 4.0977, 3.796172], [-0.28256, 0.0, 5.994], [3.10856, 2.826, 5.994], [0.0, 0.0, 0.0], [2.826, 2.826, 0.0], [0.0, 0.0, 3.996], [2.826, 2.826, 3.996], [2.826, 0.0, 1.998], [0.0, 2.826, 1.998], [2.826, 0.0, 5.994], [0.0, 2.826, 5.994]]}, "structure_after_relaxing_A": {"symbols": ["O", "O", "O", "O", "O", "O", "O", "O", "O", "O", "O", "O", "Nb", "Nb", "Nb", "Nb", "K", "K", "K", "K"], "cell": [[5.652, 0.0, 0.0], [0.0, 5.652, 0.0], [0.0, 0.0, 7.992261]], "positions": [[1.413109, 1.412932, 7.992041], [4.239109, 1.413068, 0.00022], [1.412891, 4.238932, 7.992041], [4.238891, 4.239068, 0.00022], [-0.000508, -0.000347, 1.998065], [2.826508, 2.825653, 1.998065], [1.413109, 1.412932, 3.99635], [4.239109, 1.413068, 3.99591], [1.412891, 4.238932, 3.99635], [4.238891, 4.239068, 3.99591], [5.652508, 0.000347, 5.994196], [2.825492, 2.826347, 5.994196], [0.0, -0.0, 0.0], [2.826, 2.826, 0.0], [0.0, -0.0, 3.99613], [2.826, 2.826, 3.99613], [2.825328, -0.000307, 1.998065], [0.000672, 2.825693, 1.998065], [2.826672, 0.000307, 5.994196], [-0.000672, 2.826307, 5.994196]]}}, {"material": "AgTaO₃", "is_an_ordered_model_of_an_alloy": false, "strains_along_the_cell_vectors_in_the_plane_percent": [1.76, 1.76], "principal_strains_in_the_plane_percent": [1.76, 1.76], "strain_along_the_growth_percent": -0.97, "mean_bonds_A": {"Ta–O": 2.002}, "mean_B_O_B_angles_degrees": {"in the plane": 166.0, "across the plane": 158.9}, "electronic_permittivity_r2scan": 5.93, "share_of_exact_exchange": 0.169, "orbitals_of_the_edges_r2scan": {"valence": {"O 2p": 0.608, "Ag 4d": 0.392}, "conduction": {"Ta 5d": 0.999}}, "gap_eV": {"r²SCAN": 2.237, "HSE06": 3.291, "dielectric-dependent hybrid": 3.328, "that hybrid with spin–orbit coupling": 3.225}, "structure_before_relaxing_A": {"symbols": ["O", "O", "O", "O", "O", "O", "O", "O", "O", "O", "O", "O", "Ta", "Ta", "Ta", "Ta", "Ag", "Ag", "Ag", "Ag"], "cell": [[5.652, 0.0, 0.0], [0.0, 5.652, 0.0], [0.0, 0.0, 7.772006]], "positions": [[1.2717, 1.5543, -0.194314], [4.0977, 1.2717, 0.194314], [1.5543, 4.3803, -0.194314], [4.3803, 4.0977, 0.194314], [0.28258, 0.0, 1.943002], [2.54342, 2.826, 1.943002], [1.2717, 1.5543, 4.080317], [4.0977, 1.2717, 3.691689], [1.5543, 4.3803, 4.080317], [4.3803, 4.0977, 3.691689], [-0.28258, 0.0, 5.829005], [3.10858, 2.826, 5.829005], [0.0, 0.0, 0.0], [2.826, 2.826, 0.0], [0.0, 0.0, 3.886003], [2.826, 2.826, 3.886003], [2.826, 0.0, 1.943002], [0.0, 2.826, 1.943002], [2.826, 0.0, 5.829005], [0.0, 2.826, 5.829005]]}, "structure_after_relaxing_A": {"symbols": ["O", "O", "O", "O", "O", "O", "O", "O", "O", "O", "O", "O", "Ta", "Ta", "Ta", "Ta", "Ag", "Ag", "Ag", "Ag"], "cell": [[5.652, 0.0, 0.0], [0.0, 5.652, 0.0], [0.0, 0.0, 7.778109]], "positions": [[1.412521, 1.413412, 7.532223], [4.238521, 1.412588, 0.245887], [1.413479, 4.239412, 7.532223], [4.239479, 4.238588, 0.245887], [0.361447, 0.000245, 1.944527], [2.464553, 2.826245, 1.944527], [1.412521, 1.413412, 4.134941], [4.238521, 1.412588, 3.643168], [1.413479, 4.239412, 4.134941], [4.239479, 4.238588, 3.643168], [5.290553, -0.000245, 5.833582], [3.187447, 2.825755, 5.833582], [0.0, 0.0, -0.0], [2.826, 2.826, -0.0], [0.0, 0.0, 3.889055], [2.826, 2.826, 3.889055], [2.845506, 0.000226, 1.944527], [-0.019506, 2.826226, 1.944527], [2.806494, -0.000226, 5.833582], [0.019506, 2.825774, 5.833582]]}}], "superlattice": {"thicknesses_A": {"AgTaO₃": 21.4, "KNbO₃": 26.0}, "atoms_held": [1, 3, 6, 8, 11, 14, 17, 20, 23, 26, 29, 31, 34, 36, 39, 42, 45, 48, 51, 53, 56, 59, 63, 66, 70, 73, 76, 79, 82, 85, 89, 92, 95, 98, 102, 105, 108, 111, 115, 118], "structure_before_relaxing_A": {"symbols": ["O", "O", "O", "O", "O", "O", "O", "O", "O", "O", "O", "O", "O", "O", "O", "O", "O", "O", "O", "O", "O", "O", "O", "O", "O", "O", "O", "O", "O", "O", "O", "O", "O", "Ta", "Ta", "Ta", "Ta", "Ta", "Ta", "Ta", "Ta", "Ta", "Ta", "Ta", "Ag", "Ag", "Ag", "Ag", "Ag", "Ag", "Ag", "Ag", "Ag", "Ag", "Ag", "O", "O", "O", "O", "O", "O", "O", "O", "O", "O", "O", "O", "O", "O", "O", "O", "O", "O", "O", "O", "O", "O", "O", "O", "O", "O", "O", "O", "O", "O", "O", "O", "O", "O", "O", "O", "O", "O", "O", "Nb", "Nb", "Nb", "Nb", "Nb", "Nb", "Nb", "Nb", "Nb", "Nb", "Nb", "Nb", "Nb", "K", "K", "K", "K", "K", "K", "K", "K", "K", "K", "K", "K", "K"], "cell": [[5.652, 0.0, 0.0], [0.0, 5.652, 0.0], [0.0, 0.0, 47.364648]], "positions": [[1.412521, 1.413412, 47.118762], [1.412521, 1.413412, 7.532223], [1.412521, 1.413412, 15.310332], [4.238521, 1.412588, 8.023996], [4.238521, 1.412588, 15.802105], [1.413479, 4.239412, 47.118762], [1.413479, 4.239412, 7.532223], [1.413479, 4.239412, 15.310332], [4.239479, 4.238588, 8.023996], [4.239479, 4.238588, 15.802105], [0.361447, 0.000245, 1.944527], [0.361447, 0.000245, 9.722636], [0.361447, 0.000245, 17.500745], [2.464553, 2.826245, 1.944527], [2.464553, 2.826245, 9.722636], [2.464553, 2.826245, 17.500745], [1.412521, 1.413412, 4.134941], [1.412521, 1.413412, 11.91305], [1.412521, 1.413412, 19.691159], [4.238521, 1.412588, 3.643168], [4.238521, 1.412588, 11.421277], [4.238521, 1.412588, 19.199386], [1.413479, 4.239412, 4.134941], [1.413479, 4.239412, 11.91305], [1.413479, 4.239412, 19.691159], [4.239479, 4.238588, 3.643168], [4.239479, 4.238588, 11.421277], [4.239479, 4.238588, 19.199386], [5.290553, 5.651755, 5.833582], [5.290553, 5.651755, 13.611691], [3.187447, 2.825755, 5.833582], [3.187447, 2.825755, 13.611691], [3.187447, 2.825755, 21.3898], [-0.0, -0.0, -0.0], [-0.0, -0.0, 7.778109], [-0.0, -0.0, 15.556218], [2.826, 2.826, 7.778109], [2.826, 2.826, 15.556218], [-0.0, -0.0, 3.889055], [-0.0, -0.0, 11.667164], [-0.0, -0.0, 19.445273], [2.826, 2.826, 3.889055], [2.826, 2.826, 11.667164], [2.826, 2.826, 19.445273], [2.845506, 0.000226, 1.944527], [2.845506, 0.000226, 9.722636], [2.845506, 0.000226, 17.500745], [5.632494, 2.826226, 1.944527], [5.632494, 2.826226, 9.722636], [5.632494, 2.826226, 17.500745], [2.806494, 5.651774, 5.833582], [2.806494, 5.651774, 13.611691], [0.019506, 2.825774, 5.833582], [0.019506, 2.825774, 13.611691], [0.019506, 2.825774, 21.3898], [1.413109, 1.412932, 23.387645], [1.413109, 1.412932, 31.379906], [1.413109, 1.412932, 39.372167], [4.239109, 1.413068, 23.388085], [4.239109, 1.413068, 31.380346], [4.239109, 1.413068, 39.372607], [4.239109, 1.413068, 0.00022], [1.412891, 4.238932, 23.387645], [1.412891, 4.238932, 31.379906], [1.412891, 4.238932, 39.372167], [4.238891, 4.239068, 23.388085], [4.238891, 4.239068, 31.380346], [4.238891, 4.239068, 39.372607], [4.238891, 4.239068, 0.00022], [5.651492, 5.651653, 25.38593], [5.651492, 5.651653, 33.378191], [5.651492, 5.651653, 41.370452], [2.826508, 2.825653, 25.38593], [2.826508, 2.825653, 33.378191], [2.826508, 2.825653, 41.370452], [1.413109, 1.412932, 27.384215], [1.413109, 1.412932, 35.376476], [1.413109, 1.412932, 43.368737], [4.239109, 1.413068, 27.383775], [4.239109, 1.413068, 35.376036], [4.239109, 1.413068, 43.368297], [1.412891, 4.238932, 27.384215], [1.412891, 4.238932, 35.376476], [1.412891, 4.238932, 43.368737], [4.238891, 4.239068, 27.383775], [4.238891, 4.239068, 35.376036], [4.238891, 4.239068, 43.368297], [0.000508, 0.000347, 21.3898], [0.000508, 0.000347, 29.382061], [0.000508, 0.000347, 37.374322], [0.000508, 0.000347, 45.366583], [2.825492, 2.826347, 29.382061], [2.825492, 2.826347, 37.374322], [2.825492, 2.826347, 45.366583], [-0.0, -0.0, 23.387865], [-0.0, -0.0, 31.380126], [-0.0, -0.0, 39.372387], [2.826, 2.826, 23.387865], [2.826, 2.826, 31.380126], [2.826, 2.826, 39.372387], [2.826, 2.826, 0.0], [-0.0, -0.0, 27.383995], [-0.0, -0.0, 35.376256], [-0.0, -0.0, 43.368517], [2.826, 2.826, 27.383995], [2.826, 2.826, 35.376256], [2.826, 2.826, 43.368517], [2.825328, 5.651693, 25.38593], [2.825328, 5.651693, 33.378191], [2.825328, 5.651693, 41.370452], [0.000672, 2.825693, 25.38593], [0.000672, 2.825693, 33.378191], [0.000672, 2.825693, 41.370452], [2.826672, 0.000307, 21.3898], [2.826672, 0.000307, 29.382061], [2.826672, 0.000307, 37.374322], [2.826672, 0.000307, 45.366583], [5.651328, 2.826307, 29.382061], [5.651328, 2.826307, 37.374322], [5.651328, 2.826307, 45.366583]]}, "structure_after_relaxing_A": {"symbols": ["O", "O", "O", "O", "O", "O", "O", "O", "O", "O", "O", "O", "O", "O", "O", "O", "O", "O", "O", "O", "O", "O", "O", "O", "O", "O", "O", "O", "O", "O", "O", "O", "O", "Ta", "Ta", "Ta", "Ta", "Ta", "Ta", "Ta", "Ta", "Ta", "Ta", "Ta", "Ag", "Ag", "Ag", "Ag", "Ag", "Ag", "Ag", "Ag", "Ag", "Ag", "Ag", "O", "O", "O", "O", "O", "O", "O", "O", "O", "O", "O", "O", "O", "O", "O", "O", "O", "O", "O", "O", "O", "O", "O", "O", "O", "O", "O", "O", "O", "O", "O", "O", "O", "O", "O", "O", "O", "O", "O", "Nb", "Nb", "Nb", "Nb", "Nb", "Nb", "Nb", "Nb", "Nb", "Nb", "Nb", "Nb", "Nb", "K", "K", "K", "K", "K", "K", "K", "K", "K", "K", "K", "K", "K"], "cell": [[5.652, 0.0, 0.0], [0.0, 5.652, 0.0], [0.0, 0.0, 47.364648]], "positions": [[1.437102, 1.423126, 47.238218], [1.412521, 1.413412, 7.532223], [1.4808, 1.335777, 15.324068], [4.238521, 1.412588, 8.023996], [4.315166, 1.485002, 15.790602], [1.42809, 4.263127, 47.231683], [1.413479, 4.239412, 7.532223], [1.346325, 4.170102, 15.325564], [4.239479, 4.238588, 8.023996], [4.168007, 4.303535, 15.793162], [0.283746, 0.023011, 1.945153], [0.361447, 0.000245, 9.722636], [0.323126, -0.022487, 17.503873], [2.561391, 2.86591, 1.95125], [2.464553, 2.826245, 9.722636], [2.546623, 2.80133, 17.493617], [1.332007, 1.524042, 4.105244], [1.412521, 1.413412, 11.91305], [1.36992, 1.420199, 19.611796], [4.150427, 1.302741, 3.664558], [4.238521, 1.412588, 11.421277], [4.19825, 1.369427, 19.301049], [1.542153, 4.349137, 4.113332], [1.413479, 4.239412, 11.91305], [1.387077, 4.211975, 19.607567], [4.377384, 4.131906, 3.671136], [4.239479, 4.238588, 11.421277], [4.217043, 4.226344, 19.301855], [5.308568, 5.642451, 5.831878], [5.290553, 5.651755, 13.611691], [3.178405, 2.815614, 5.839107], [3.187447, 2.825755, 13.611691], [3.024802, 2.811549, 21.42568], [-0.079841, 0.014583, -0.001447], [0.0, 0.0, 7.778109], [-0.122472, 0.005209, 15.575334], [2.826, 2.826, 7.778109], [2.710194, 2.818776, 15.534384], [0.139971, 0.010698, 3.909177], [0.0, 0.0, 11.667164], [-0.099292, -0.012874, 19.437188], [2.975707, 2.816906, 3.874286], [2.826, 2.826, 11.667164], [2.690896, 2.812948, 19.462442], [2.861799, -0.015417, 1.933519], [2.845506, 0.000226, 9.722636], [2.781663, -0.008872, 17.503507], [5.653748, 2.8306, 1.913072], [5.632494, 2.826226, 9.722636], [5.562355, 2.835294, 17.528498], [2.849702, 5.659013, 5.853097], [2.806494, 5.651774, 13.611691], [0.057691, 2.850891, 5.832042], [0.019506, 2.825774, 13.611691], [-0.103908, 2.813011, 21.420508], [1.42891, 1.40851, 23.350874], [1.413109, 1.412932, 31.379906], [1.450574, 1.415314, 39.36816], [4.2542, 1.393507, 23.45532], [4.239109, 1.413068, 31.380346], [4.277398, 1.418039, 39.376313], [4.268067, 1.442556, 0.094114], [1.428674, 4.220576, 23.351865], [1.412891, 4.238932, 31.379906], [1.450347, 4.244958, 39.367324], [4.252822, 4.23702, 23.456977], [4.238891, 4.239068, 31.380346], [4.277507, 4.242425, 39.376693], [4.258274, 4.263166, 0.090178], [5.703838, 5.643587, 25.399621], [5.651492, 5.651653, 33.378191], [5.664705, 5.65957, 41.372217], [2.814195, 2.816721, 25.385934], [2.826508, 2.825653, 33.378191], [2.809836, 2.834392, 41.36611], [1.44198, 1.410727, 27.400425], [1.413109, 1.412932, 35.376476], [1.369987, 1.425896, 43.387347], [4.266778, 1.404376, 27.378724], [4.239109, 1.413068, 35.376036], [4.198138, 1.422297, 43.341128], [1.442134, 4.229538, 27.399784], [1.412891, 4.238932, 35.376476], [1.370766, 4.250765, 43.389621], [4.266818, 4.23575, 27.378773], [4.238891, 4.239068, 35.376036], [4.198501, 4.252698, 43.341388], [-0.108443, -0.01764, 21.41398], [0.007447, -0.003292, 29.385536], [0.000508, 0.000347, 37.374322], [-0.071673, 0.018307, 45.369265], [2.842828, 2.822844, 29.384572], [2.825492, 2.826347, 37.374322], [2.881405, 2.84081, 45.355042], [-0.151987, -0.011051, 23.402451], [0.0, 0.0, 31.380126], [-0.113934, 0.004525, 39.372651], [2.685511, 2.815182, 23.396105], [2.826, 2.826, 31.380126], [2.709245, 2.830574, 39.371816], [2.699152, 2.839811, -0.017969], [-0.129935, -0.005733, 27.384419], [0.0, 0.0, 35.376256], [0.106991, 0.012002, 43.367819], [2.693117, 2.820225, 27.390031], [2.826, 2.826, 35.376256], [2.940352, 2.837677, 43.362606], [2.756837, 5.643715, 25.397007], [2.825328, 5.651693, 33.378191], [2.822777, 5.660151, 41.36763], [-0.067415, 2.817626, 25.392653], [0.000672, 2.825693, 33.378191], [-0.000421, 2.834407, 41.369851], [2.764963, -0.011499, 21.430977], [2.796358, -0.002831, 29.396067], [2.826672, 0.000307, 37.374322], [2.83391, 0.013805, 45.354043], [5.620578, 2.823223, 29.395082], [5.651328, 2.826307, 37.374322], [5.63981, 2.840348, 45.359422]]}}, "run_times": ["r²SCAN relaxation of a strained layer in the DFT code, 4 runs (20 atoms): 16 to 62 s each on 16 vCPUs (AMD EPYC, Intel Xeon).", "r²SCAN bands and permittivity of a strained layer in the DFT code, 2 runs (20 atoms): 66 to 78 s each on 16 vCPUs (AMD EPYC, Intel Xeon).", "r²SCAN, HSE06, dielectric-dependent hybrid and spin–orbit levels of a strained layer in the DFT code, 2 runs (20 atoms): 92 to 127 s each on 16 vCPUs (AMD EPYC).", "r²SCAN relaxation of the superlattice (120 atoms): 387 s on 16 vCPUs (AMD EPYC)."]}